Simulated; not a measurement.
{"formula": "Hg2CrPaO6", "space_group": "R-3", "property": "orbital make-up of the electronic states", "method": {"name": "r²SCAN+U (U = 1 eV on Cr), with Löwdin's projections of the states", "program": "our DFT code", "known_error": "In our tests on eleven compounds of Cr to Ni, VASP's U, which acts on other orbitals than our DFT code's, gave the d states 1 to 9 points more of the valence edge, in one made the lowest empty state another band's, and moved the d states' centre up by up to 0.4 eV and the anion's p down by up to 0.6 in the five where those were compared, while another choice of orbitals often changes a share by 10 to 60% of itself."}, "notes": ["Our DFT code projects the states on free atoms' orbitals, made orthogonal by Löwdin's method, and our own script averages over energy, so counts and shares are approximate.", "A shell's centre is the mean energy of the middle 80% of its filled states, over all its element's atoms, and its marks are the means around their 10% and 90% points. Its count includes its share of the bonds, so a formally empty shell has one too.", "What a shell has below the lowest energy that is counted, as in the 2s bands of N, O and F, is left out, so its count can be short.", "Energies are from the valence-band top, and states are counted down to −12 eV, or −17 for Hg 5d. A shell may have gaps between its marks, so its centre is a mean and needn't be a level. Weight in a distant band can pull a mark far out, and the centre too.", "The U lowers the filled states of the shell that it acts on and raises the empty ones, so these figures depend on its size.", "In reality the 5f states of Pa are much changed by spin–orbit coupling and by correlation, which are left out, so their figures are only a rough guide.", "The shares of the highest filled and the lowest empty state are means over any states that are degenerate with them. Those within 0.3 eV can differ, since a flatter band nearby can outweigh that state.", "The d shell of Pa is wide enough to take in part of the neighbours' states, so its weight in the filled states can be too high.", "These states are calculated without spin–orbit coupling, which would split Hg 5d.", "The remaining notes are on the crystal's structure and ground state.", "Few compounds of Pa have been made, so a missing competing phase is likelier than usual.", "In our tests on oxides, the gap in r²SCAN with a U missed measured ones by 0.5 eV on average, and was about as often too wide as too narrow.", "r²SCAN+U can choose the wrong magnetic order, or give one to a crystal that really has none."], "caution": "Some of these results are doubtful; see the notes after them.", "structure": {"cell": {"a": 5.587, "c": 14.476}, "sites": [["Hg", "6c", 0, 0, 0.2557], ["Cr", "3a", 0, 0, 0], ["Pa", "3b", 0, 0, 0.5], ["O", "18f", 0.0157, 0.4054, 0.7457]], "relaxed_in": "r²SCAN+U (U = 1 eV on Cr)", "starting_structure": "a calculated one from the Alexandria database"}, "values": {"filled_shells": {"Hg 5d": {"electrons_per_atom": 9.9, "centre_eV": -5.92, "lower_mark_eV": -6.6, "upper_mark_eV": -3.3}, "Cr 3d": {"electrons_per_atom": 4.0, "centre_eV": -2.07, "lower_mark_eV": -5.0, "upper_mark_eV": -0.3}, "Pa 6d": {"electrons_per_atom": 1.8, "centre_eV": -4.23, "lower_mark_eV": -6.5, "upper_mark_eV": -2.0}, "Pa 5f": {"electrons_per_atom": 1.5, "centre_eV": -2.58, "lower_mark_eV": -4.8, "upper_mark_eV": -1.2}, "O 2p": {"electrons_per_atom": 4.9, "centre_eV": -2.97, "lower_mark_eV": -5.8, "upper_mark_eV": -1.2}}, "shares_within_0.3_eV_of_the_valence_band_top_percent": {"Cr 3d": 54, "O 2p": 37, "Pa 5f": 3, "Hg 5d": 1, "Pa 6d": 1, "the rest": 4}, "shares_within_0.3_eV_of_the_conduction_band_bottom_percent": {"O 2p": 30, "Hg 5d": 3, "Pa 5f": 2, "Cr 3d": 1, "the rest": 64}, "shares_of_the_highest_filled_state_percent": {"Cr 3d": 53, "O 2p": 41, "Hg 5d": 1, "Pa 5f": 1, "Pa 6d": 1, "the rest": 3}, "shares_of_the_lowest_empty_state_percent": {"O 2p": 32, "Hg 5d": 4, "Cr 3d": 1, "the rest": 63}}, "ground_state": {"method": "r²SCAN+U", "program": "our DFT code", "energy_above_hull_meV_per_atom": 75, "magnetic_order": "antiferromagnetic"}, "notes_on_the_results": {"notes": ["The rest of the states lies in shells that aren't named, such as most elements' outer s, or in no orbital, as between the atoms. At the conduction-band bottom it is so large that the named shells are a poor description. Most metals' empty p shells aren't projected on, so their neighbours' counts and shares take in part of that weight."]}, "run_times": {"this_property": ["Our DFT code, r²SCAN+U single point with density of states (20 atoms, 75 k-points, 700-point k-mesh for the density of states, spin-polarised): 6.1 min on 16 vCPUs (Intel Xeon)."]}}